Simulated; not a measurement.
{"formula": "BaSrSiS4", "space_group": "P2_1/m", "property": "dielectric response", "method": {"name": "r²SCAN perturbation theory for the field, and r²SCAN+rVV10 finite displacements for the vibrations, at 0 K", "program": "dft", "known_error": "In our tests against measurements, in r²SCAN, electronic permittivities of main-group and closed-shell compounds were typically 4% too high (65 crystals)."}, "notes": ["The indices and the reflectance, at normal incidence, hold well below the gap and above the vibrations, and the polarisability is by Clausius and Mossotti's relation. A single permittivity is a mean over directions, and the single index and the reflectance follow from the mean electronic permittivity. The principal indices are listed lowest first, and the birefringence is their spread.", "Tensors have x along a and y in the plane of a and b, and a Born tensor is that of the atom at its site's listed position, with a row for each direction of the field. An element's sites are numbered in the structure's order.", "The listed frequencies are harmonic, at Γ and transverse, with each degenerate set given once. Stability away from Γ wasn't calculated.", "The remaining notes are on the crystal's structure and ground state.", "The gap in r²SCAN+rVV10 is typically 20 to 30% too narrow, by our tests."], "caution": "Some of these results are doubtful; see the notes after them.", "structure": {"cell": {"a": 6.552, "b": 6.684, "c": 8.597, "beta": 108.87}, "sites": [["Ba", "2e", 0.2116, 0.25, 0.4226], ["Sr", "2e", 0.283, 0.25, 0.9544], ["Si", "2e", 0.7088, 0.25, 0.7994], ["S", "2e", 0.8799, 0.25, 0.0546], ["S", "2e", 0.908, 0.25, 0.6467], ["S", "4f", 0.5006, 0.4998, 0.2562]], "relaxed_in": "r²SCAN+rVV10", "starting_structure": "a calculated one from the Alexandria database"}, "values": {"static_permittivity": null, "electronic_permittivity": 4.46, "ionic_permittivity": null, "refractive_index": 2.11, "principal_refractive_indices": [2.094, 2.113, 2.129], "birefringence": 0.035, "reflectance_below_the_gap": 0.128, "electronic_polarisability_Å3_per_formula_unit": 22.8, "static_permittivity_tensor": null, "electronic_permittivity_tensor": [[4.41, 0, -0.06], [0, 4.46, 0], [-0.06, 0, 4.51]], "born_charges_e": [{"site": "Ba", "mean": 2.83, "tensor": [[2.53, 0, 0.09], [0, 2.64, 0], [-0.11, 0, 3.32]]}, {"site": "Sr", "mean": 2.39, "tensor": [[2.67, 0, -0.26], [0, 2.36, 0], [-0.04, 0, 2.14]]}, {"site": "Si", "mean": 2.53, "tensor": [[2.53, 0, -0.08], [0, 2.4, 0], [-0.05, 0, 2.65]]}, {"site": "S1", "mean": -1.97, "tensor": [[-1.72, 0, -0.35], [0, -1.51, 0], [-0.47, 0, -2.68]]}, {"site": "S2", "mean": -2.03, "tensor": [[-2.49, 0, 0.65], [0, -1.62, 0], [0.71, 0, -1.98]]}, {"site": "S3", "mean": -1.87, "tensor": [[-1.76, 0.12, -0.03], [0.1, -2.14, 0.07], [-0.02, 0.04, -1.72]]}], "infrared_active_frequencies_cm-1": [25, 71, 78, 119, 123, 144, 156, 160, 164, 193, 221, 228, 268, 289, 408, 523, 528, 546], "permittivity_that_each_adds": null, "other_optical_frequencies_cm-1": [57, 60, 84, 85, 95, 106, 108, 124, 146, 156, 158, 164, 208, 215, 231, 275, 283, 408, 523, 525, 536], "highest_polar_longitudinal_frequency_cm-1": 575}, "ground_state": {"method": "r²SCAN+rVV10", "program": "dft", "energy_above_hull_meV_per_atom": 0, "magnetic_order": "none"}, "notes_on_the_results": {"notes": ["The static permittivity is too unsure to count as a result. It rests on a polar vibration so soft, at 25 cm⁻¹, that a small error in the forces would change it by more than a fifth. As calculated, the static permittivity would be 60.0 along b, and from 9.32 to 9.88 in the plane of a and c, with a mean of 26.4. The polar vibrations' mean frequency, weighted by what each adds and taken over inverse squares, is only roughly 28 cm⁻¹.", "The lowest optical vibration's kinetic energy is 64% S and 33% Sr, and the highest one's 63% Si and 37% S.", "The structure's symmetry forbids piezoelectricity."]}, "run_times": {"this_property": ["r²SCAN+rVV10 finite-difference Γ-point phonons with their ground state (14 atoms, 24 k-points): 66 s on 16 vCPUs (AMD EPYC).", "r²SCAN DFPT permittivity and Born charges with their ground state (14 atoms, 24 k-points, 72-point k-mesh for the density and further k-points of its own for the field's response): 44 s on 16 vCPUs (AMD EPYC).", "Together these used 29 vCPU-minutes."]}}